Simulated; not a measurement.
{"formula": "Li2O2", "space_group": "P-62m", "property": "self-trapping of a carrier as a small polaron", "of": {"carrier": "electron"}, "method": {"name": "r²SCAN supercell at one k-point, searched from several distortions in PBEsol, with the carrier's self-interaction avoided by taking its energy from an orbital of the distorted, neutral cell and its forces from a run with a twentieth of it, and corrected for the cell's size", "program": "VASP 6.6.1, with our DFT code for the permittivities, and pydefect 0.10.1 for the correction", "known_error": "In 34 cases in oxides and halides, of which only three were free holes, it agreed with measurement on whether a carrier traps itself."}, "notes": ["The remaining notes are on the crystal's structure and ground state.", "The gap in r²SCAN is typically 20 to 30% too narrow, by our tests."], "caution": "Some of these results are doubtful; see the notes after them.", "structure": {"cell": {"a": 5.306, "c": 3.953}, "sites": [["Li", "3f", 0.311, 0, 0], ["Li", "3g", 0.6449, 0, 0.5], ["O", "2e", 0, 0, 0.3097], ["O", "4h", "1/3", "2/3", 0.1917]], "relaxed_in": "r²SCAN", "starting_structure": "a guess, made by putting other elements into another crystal's structure, and relaxing or resizing it with learned potentials"}, "values": {"trapping_energy_eV": null}, "ground_state": {"method": "r²SCAN", "program": "our DFT code", "energy_above_hull_meV_per_atom": 14, "magnetic_order": "none"}, "notes_on_the_results": {"notes": ["The supercell has 96 atoms, and its images lie 9.5 Å apart. In that cell, at one mean-value k-point, away from Γ, VASP relaxed two starting distortions with PBEsol, and then with r²SCAN the two lowest that stayed localised. In r²SCAN, at that k-point, the undistorted cell's lowest empty orbital is 90% on O and 10% on Li, counting only what lies within spheres about the atoms, which would miss much of it if it is s-like. The electron's level is the energy of the lowest empty orbital of the distorted, neutral cell.", "Self-trapping energy: not settled, since from one starting structure its level reached the other band edge, which a semilocal gap puts too near, and the method can't follow it there.", "In the lowest localised structure that was reached in r²SCAN, by a relaxation that didn't finish, the electron gains 1.79 eV over a free one at the conduction-band bottom, and its level lies 2.92 eV below that edge. That energy includes anything that the crystal would gain by the same distortion without the electron. These numbers, and the structure below, are only for information and may be wrong.", "The carrier is shared by two O that were already bonded, and hold 41% of its orbital each. Their bond lengthens from 1.52 to 1.81 Å. The first O's 6 bonds to Li, of 1.99 to 2.10 Å, change by between −0.10 and +0.06 Å.", "These energies already include pydefect's correction for the cell's small size, mostly for the ions' polarisation beyond it. It lowers the electron's energy by 0.38 eV and deepens its level by 0.91 eV, but those parts depend on the supercell. The correction uses a high-frequency permittivity of 2.4 to 3.4 by axis, and a static permittivity of 6.8 to 11.5 by axis.", "The remaining notes are on the crystal's structure and ground state.", "The crystal lies 14 meV per atom above another structure of this formula, one from the Materials Project in space group P6_3/mmc."]}, "run_times": {"this_property": ["Our DFT code, r²SCAN single point (12 atoms, 150 k-points): 6 s on 4 vCPUs (AMD EPYC).", "Our DFT code, r²SCAN DFPT Γ-point phonons, permittivity and Born charges with their ground state (12 atoms, 150 k-points, further k-points of its own for the field's response): 25 s on 16 vCPUs (AMD EPYC).", "pydefect, finite-size charge corrections, 4 runs: 2 s each on 4 vCPUs (Intel Xeon), summing to 8 s."]}}